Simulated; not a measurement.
{"formula": "La3CoCu", "space_group": "P-1", "property": "electric field gradients and quadrupole couplings", "method": {"name": "r²SCAN", "program": "dft", "known_error": "In our tests on 74 crystals, 83 quadrupole couplings of various elements lay typically 10% from the measured ones, and within 25% four times in five, though small ones can be far off."}, "notes": ["The gradients are for atoms at rest. Vzz is the tensor's principal value of largest size. A coupling is the size of eQVzz/h, for the isotope's tabulated quadrupole moment Q (Stone, IAEA, INDC(NDS)-0833, 2021). A site's number counts its element's sites in the structure's order.", "At La1, La2, La3 and Co, a coarser mesh of k-points may change the gradient by up to a quarter, or by 0.04 × 10²¹ V/m² where it is small.", "The remaining notes are on the crystal's structure and ground state.", "r²SCAN puts the magnetic metals Cr, Fe and Co too low in energy beside many of their compounds, so one that has been made can seem unstable, most of all where that element is among its competing phases."], "caution": "Some of these results are doubtful; see the notes after them.", "structure": {"cell": {"a": 6.465, "b": 6.263, "c": 7.709, "alpha": 88.36, "beta": 73.94, "gamma": 65.63}, "sites": [["La", "2i", -0.0229, 0.0423, 0.2812], ["La", "2i", 0.3254, 0.2346, 0.8464], ["La", "2i", 0.3345, 0.4217, 0.3608], ["Co", "2i", 0.3685, 0.9123, 0.4739], ["Cu", "2i", 0.3162, 0.6828, 0.9897]], "relaxed_in": "r²SCAN", "starting_structure": "a calculated one from the Alexandria database"}, "values": {"sites": {"La1": {"Vzz_1e21_V_per_m2": -11.9, "asymmetry": 0.84, "isotope": "139La", "quadrupole_coupling_size_MHz": 59.1, "highest_NQR_line_MHz": 11.7}, "La2": {"Vzz_1e21_V_per_m2": 7.09, "asymmetry": 0.27, "isotope": "139La", "quadrupole_coupling_size_MHz": 35.3, "highest_NQR_line_MHz": 7.51}, "La3": {"Vzz_1e21_V_per_m2": -8.53, "asymmetry": 0.98, "isotope": "139La", "quadrupole_coupling_size_MHz": 42.5, "highest_NQR_line_MHz": 8.17}, "Co": {"Vzz_1e21_V_per_m2": 10.8, "asymmetry": 0.86, "isotope": "59Co", "quadrupole_coupling_size_MHz": 110, "highest_NQR_line_MHz": 21.6}, "Cu": {"Vzz_1e21_V_per_m2": 6.87, "asymmetry": 0.6, "Vzz_axis": "at 76° to its shortest bond (to Cu)", "isotope": "63Cu", "quadrupole_coupling_size_MHz": 36.6, "highest_NQR_line_MHz": 19.3}}}, "ground_state": {"method": "r²SCAN", "program": "dft", "energy_above_hull_meV_per_atom": 65, "magnetic_order": "none"}, "notes_on_the_results": {"notes": ["By Löwdin's projections, Cu's d orbitals hold 9.69 electrons, and dxy + dx²−y² − (dxz + dyz)/2 − dz² is +0.03, with z along the axis of Vzz. These counts move charge from anions to cations, so they compare only between sites with like neighbours, and to about 0.03 electron. A positive imbalance makes Vzz more positive, but uneven p orbitals, which aren't counted, often outweigh it.", "Where the asymmetry is near 1, Vzz's sign and axis say little."]}, "run_times": {"this_property": ["r²SCAN single point with electric field gradients, 2 runs (10 atoms): 56 s (700 k-points) and 2.0 min (1,521 k-points) on 16 vCPUs (AMD EPYC).", "r²SCAN single point (10 atoms, 336 k-points): 44 s on 16 vCPUs (AMD EPYC).", "Together these used 58 vCPU-minutes."]}}